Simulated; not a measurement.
{"formula": "Sr2LaTa3O11", "space_group": "Immm", "property": "phonon spectrum", "method": {"name": "harmonic phonons by finite displacements in r²SCAN", "program": "Our DFT code for the forces and phonopy 4.13 for the interpolation, with our own scripts for the force constants and sums", "known_error": "In our tests of r²SCAN, 11 of 136 crystals with a measured structure had an imaginary mode, and in 7 crystals whose lowest mode was at 20i to 73i cm⁻¹, VASP's lay within 9 cm⁻¹ of it."}, "notes": ["The force constants are from frozen waves at 5 distinct wavevectors, on a superlattice that is at least 7 Å across.", "The LO–TO splitting is from Born charges and ε∞ found by perturbation theory in our DFT code with r²SCAN.", "The zone's boundary is listed only where a wave doubles the cell.", "The dispersion's lines are in the reciprocal axes of the conventional cell, and run from Γ up to the wave that doubles the primitive cell. A point with * is interpolated, which is least sure for the lowest branches, and can make a real mode imaginary. At ζ = 0 the longitudinal modes have their shift for that direction. On a superlattice under 10 Å across, a low mode with * can be off by half or more, as one was in our test of HfVGe.", "A negative frequency is an imaginary one.", "Wavevectors q are in the reciprocal axes of the conventional cell.", "The values leave out spin–orbit coupling.", "The remaining notes are on the crystal's structure and ground state.", "In a wide-gap oxide of Ti, V, Nb, Ta, Mo or W, the gap in r²SCAN is typically 0 to 15% below the measured edge of absorption, by our tests."], "caution": "Some of these results are doubtful; see the notes after them.", "structure": {"cell": {"a": 3.956, "b": 5.705, "c": 21.598}, "sites": [["Sr", "4i", 0, 0, 0.2962], ["La", "2b", 0, 0.5, 0.5], ["Ta", "2d", 0.5, 0, 0.5], ["Ta", "4i", 0, 0, 0.1356], ["O", "2c", 0.5, 0.5, 0], ["O", "4j", 0.5, 0, 0.1207], ["O", "8l", 0, 0.2366, 0.0596], ["O", "8l", 0, 0.2376, 0.1948]], "relaxed_in": "r²SCAN", "starting_structure": "a calculated one from the Materials Project"}, "values": {"has_imaginary_modes": true, "most_imaginary_frequency_cm-1": -104, "most_imaginary_at": "q = (1/2, 0, 1/2)", "highest_frequency_cm-1": 920, "optical_frequencies_at_gamma_cm-1": [-44, 55, 58, 64, 71, 89, 95, 100, 110, 113, 119, 140, 141, 155, 162, 177, 178, 199, 226, 231, 231, 242, 248, 258, 301, 304, 313, 318, 333, 346, 349, 354, 359, 359, 433, 436, 475, 562, 573, 585, 586, 603, 615, 667, 694, 823, 832, 859], "frequencies_at_zone_boundary_cm-1": {"q = (1/2, 0, 1/2)": [-104, -50, 43, 67, 72, 80, 92, 108, 111, 114, 118, 126, 144, 160, 167, 171, 183, 197, 207, 214, 217, 218, 222, 232, 245, 258, 280, 291, 295, 296, 352, 378, 394, 397, 419, 425, 432, 450, 459, 470, 540, 565, 580, 633, 682, 684, 697, 701, 872, 877, 920], "q = (1/2, 1/2, 0)": [-47, 53, 60, 70, 73, 80, 84, 96, 99, 108, 111, 128, 145, 160, 166, 177, 184, 205, 220, 224, 233, 241, 247, 260, 264, 271, 297, 302, 341, 357, 358, 359, 382, 395, 398, 408, 419, 438, 440, 475, 481, 586, 600, 640, 680, 680, 706, 710, 876, 879, 910], "q = (0, 0, 1)": [-40, 23, 30, 35, 54, 55, 59, 73, 90, 97, 101, 104, 111, 122, 132, 140, 165, 177, 178, 182, 203, 226, 231, 234, 241, 252, 256, 291, 298, 329, 340, 341, 346, 348, 349, 370, 413, 433, 463, 475, 562, 572, 575, 598, 603, 662, 697, 750, 825, 841, 861], "q = (0, 1/2, 1/2)": [67, 68, 69, 78, 82, 88, 93, 96, 100, 109, 110, 117, 117, 128, 151, 151, 157, 168, 187, 214, 220, 222, 246, 256, 258, 267, 278, 305, 313, 321, 326, 334, 351, 353, 356, 374, 398, 399, 415, 475, 512, 572, 573, 595, 623, 632, 768, 770, 817, 826, 845]}, "dispersion_cm-1": {"(ζ, 0, 0)": {"ζ = 0": [-44, 0, 0, 0, 55, 58, 71, 73, 89, 100, 107, 110, 114, 119, 140, 141, 155, 162, 177, 199, 226, 231, 231, 242, 248, 258, 301, 304, 308, 313, 318, 346, 349, 354, 359, 359, 433, 436, 436, 475, 568, 573, 585, 586, 615, 667, 694, 784, 823, 832, 859], "ζ = 1/2*": [-104, -50, 40, 68, 78, 80, 88, 107, 111, 114, 119, 126, 144, 161, 167, 172, 182, 198, 207, 214, 216, 219, 220, 236, 244, 257, 284, 286, 291, 301, 352, 377, 394, 397, 421, 425, 430, 451, 458, 470, 540, 565, 580, 633, 682, 684, 697, 701, 872, 877, 920], "ζ = 1": [-40, 23, 30, 35, 54, 55, 59, 73, 90, 97, 101, 104, 111, 122, 132, 140, 165, 177, 178, 182, 203, 226, 231, 234, 241, 252, 256, 291, 298, 329, 340, 341, 346, 348, 349, 370, 413, 433, 463, 475, 562, 572, 575, 598, 603, 662, 697, 750, 825, 841, 861]}, "(0, ζ, 0)": {"ζ = 0": [0, 0, 0, 51, 58, 64, 71, 89, 95, 100, 110, 113, 119, 124, 140, 155, 162, 165, 177, 178, 208, 231, 231, 242, 244, 258, 301, 304, 313, 318, 333, 346, 349, 354, 359, 359, 376, 433, 436, 475, 562, 573, 585, 603, 615, 662, 694, 778, 823, 832, 859], "ζ = 1/2*": [63, 68, 78, 78, 80, 82, 93, 96, 106, 109, 109, 110, 122, 128, 149, 153, 157, 168, 187, 214, 219, 222, 247, 254, 258, 267, 278, 305, 313, 322, 325, 334, 351, 353, 356, 374, 398, 399, 415, 475, 512, 572, 573, 595, 623, 632, 768, 770, 817, 826, 845], "ζ = 1": [-40, 23, 30, 35, 54, 55, 59, 73, 90, 97, 101, 104, 111, 122, 132, 140, 165, 177, 178, 182, 203, 226, 231, 234, 241, 252, 256, 291, 298, 329, 340, 341, 346, 348, 349, 370, 413, 433, 463, 475, 562, 572, 575, 598, 603, 662, 697, 750, 825, 841, 861]}, "(0, 0, ζ)": {"ζ = 0": [-44, 0, 0, 0, 55, 58, 64, 71, 89, 95, 101, 110, 113, 140, 141, 143, 155, 162, 178, 187, 199, 226, 231, 231, 242, 248, 258, 301, 304, 318, 333, 346, 347, 349, 354, 359, 417, 436, 460, 475, 562, 573, 585, 586, 603, 667, 694, 751, 823, 845, 859], "ζ = 1/2*": [-43, 17, 23, 36, 41, 60, 61, 72, 90, 96, 101, 109, 112, 131, 135, 140, 161, 171, 177, 185, 201, 226, 231, 233, 241, 250, 257, 295, 302, 324, 336, 343, 347, 348, 352, 365, 415, 435, 462, 475, 562, 572, 578, 594, 603, 665, 695, 751, 824, 843, 860], "ζ = 1": [-40, 23, 30, 35, 54, 55, 59, 73, 90, 97, 101, 104, 111, 122, 132, 140, 165, 177, 178, 182, 203, 226, 231, 234, 241, 252, 256, 291, 298, 329, 340, 341, 346, 348, 349, 370, 413, 433, 463, 475, 562, 572, 575, 598, 603, 662, 697, 750, 825, 841, 861]}}, "density_of_states": {"bin_width_cm-1": 50, "percent_of_modes": [2, 12, 12, 9, 10, 9, 6, 7, 7, 3, 1, 5, 3, 3, 2, 1, 2, 3, 1], "percent_imaginary": 0.9}, "mean_frequency_cm-1": null, "zero_point_energy_meV_per_atom": null, "vibrational_entropy_J_per_K_mol_atoms": null, "isochoric_heat_capacity_J_per_K_mol_atoms": null}, "ground_state": {"method": "r²SCAN", "program": "our DFT code", "energy_above_hull_meV_per_atom": 24, "magnetic_order": "none"}, "notes_on_the_results": {"notes": ["There are imaginary modes at 4 of the 5 wavevectors that were calculated. The lowest calculated mode is 104i cm⁻¹ at q = (1/2, 0, 1/2). It has 94% of its kinetic energy on O. O moves furthest. So the crystal would distort at 0 K, unless zero-point motion prevents it. Heat can make such a structure stable, which harmonic phonons can't show.", "The optical frequencies at Γ are without the shift of the longitudinal modes, which takes none above the highest.", "The sums over the modes don't count as values, since they need every mode to be real. With every imaginary mode, which is 0.9% of all, taken as a real one of the same size, the sums over the zone give a mean frequency of 327 cm⁻¹, a zero-point energy of 60.8 meV per atom, and at 298 K an entropy of 23.7 and a heat capacity of 19.7 J/(K·mol of atoms). The lowest gap in the spectrum runs from 787 to 814 cm⁻¹."]}, "run_times": {"this_property": ["Our DFT code, r²SCAN single point, 21 runs (17 atoms, 72 k-points): 18 to 39 s each on 4 vCPUs (AMD EPYC), summing to 11 min.", "Our DFT code, r²SCAN single point, 59 runs (34 atoms, 36 k-points): 17 to 32 s each on 16 vCPUs (AMD EPYC), summing to 22 min.", "Our DFT code, r²SCAN DFPT permittivity and Born charges with their ground state (17 atoms, 40 k-points, further k-points of its own for the field's response): 18 s on 16 vCPUs (AMD EPYC).", "phonopy, phonon spectrum and thermal properties from given force constants (17 atoms): 19 s on 4 vCPUs (Intel Xeon).", "phonopy, phonon density of states from given force constants (17 atoms): 9 s on 4 vCPUs (Intel Xeon).", "phonopy, phonon dispersion from given force constants (17 atoms): 1 s on 4 vCPUs (Intel Xeon).", "Together these used 6.7 vCPU-hours."]}}